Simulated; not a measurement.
{"material": "amorphous Ge₁₅Se₆₇Te₁₈", "nominal_atomic_percent": {"Ge": 15.0, "Se": 67.0, "Te": 18.0}, "how_its_cells_were_made": "A learned potential (a NEP) cooled 6 melts of about 100 atoms (starting temperature 1200 K) at 0.7 K/ps, under 0.3 GPa, and another, PET-MAD, annealed them. VASP, in r²SCAN+rVV10 without spin, then relaxed each glass's atoms and volume at 0 K. The melts were cooled under a load, which was chosen to bring six trial glasses near their measured densities. So fast a quench leaves more disorder than a real glass has, and the composition may really crystallise or unmix.", "cell": "Number 2 of 6. One cell's values scatter about the glass's.", "atoms_in_the_cell": {"Ge": 15, "Se": 67, "Te": 18}, "structure": {"method": "A learned potential's quench, last relaxed in r²SCAN+rVV10 by our DFT code.", "cubic_cell_side_angstrom": 14.834, "positions_angstrom": {"Ge": [[9.65, 14.61, 9.21], [14.58, 3.35, 8.97], [9.1, 8.55, 7.44], [12.71, 10.52, 2.52], [10.02, 8.84, 4.0], [5.36, 1.33, 4.4], [1.42, 4.7, 1.18], [3.58, 4.6, 3.49], [3.41, 14.18, 6.86], [7.53, 14.04, 12.07], [7.6, 4.03, 0.13], [12.9, 6.32, 14.57], [2.7, 12.1, 4.32], [14.59, 4.01, 12.84], [8.23, 6.6, 13.37]], "Se": [[9.81, 1.68, 7.78], [1.45, 3.11, 14.25], [4.02, 9.76, 1.24], [10.56, 9.84, 6.12], [10.4, 12.69, 8.01], [3.58, 5.71, 5.59], [10.93, 4.68, 10.46], [7.02, 10.28, 2.84], [2.32, 9.08, 6.84], [8.2, 2.88, 8.95], [1.36, 10.45, 3.33], [12.5, 4.07, 13.91], [13.45, 7.4, 12.51], [10.52, 11.29, 9.87], [6.39, 9.89, 0.62], [2.84, 8.55, 14.53], [13.04, 3.32, 4.39], [6.9, 9.45, 7.31], [2.03, 0.32, 10.39], [6.76, 7.69, 11.83], [1.48, 13.02, 6.18], [10.78, 3.23, 4.95], [4.53, 11.01, 5.36], [13.7, 10.76, 8.13], [12.87, 11.06, 10.32], [3.1, 13.84, 2.7], [9.91, 13.33, 4.83], [7.72, 8.26, 3.88], [9.07, 0.91, 12.76], [13.5, 8.52, 7.6], [13.22, 12.8, 3.0], [10.34, 10.5, 2.36], [3.87, 14.27, 9.19], [0.59, 6.16, 12.23], [3.48, 5.89, 1.49], [5.66, 3.47, 3.36], [5.35, 14.39, 2.76], [3.41, 1.5, 5.77], [7.31, 1.2, 5.74], [5.85, 7.46, 8.01], [5.43, 13.04, 6.25], [11.02, 7.44, 0.63], [14.67, 6.45, 1.34], [1.83, 4.38, 8.55], [8.61, 4.31, 12.83], [1.59, 3.35, 3.16], [14.36, 2.36, 11.15], [7.92, 11.82, 12.82], [5.6, 2.72, 0.08], [5.16, 4.73, 9.75], [7.22, 6.31, 0.68], [12.9, 4.84, 8.09], [0.85, 7.65, 8.01], [9.3, 3.06, 1.5], [9.86, 8.32, 9.67], [13.77, 10.58, 0.37], [5.27, 14.54, 12.68], [12.26, 13.32, 5.07], [11.8, 11.01, 13.98], [0.45, 13.49, 10.76], [9.14, 6.23, 6.76], [10.05, 8.1, 13.31], [2.18, 10.34, 13.07], [13.53, 8.89, 4.03], [9.37, 0.01, 3.11], [7.42, 14.1, 9.71], [5.35, 10.56, 10.22]], "Te": [[6.25, 5.8, 6.11], [14.66, 1.2, 7.48], [13.42, 14.15, 8.98], [3.16, 3.35, 10.59], [5.59, 2.25, 12.42], [2.98, 11.17, 9.62], [5.98, 2.24, 7.7], [9.37, 4.74, 3.45], [11.8, 6.98, 3.58], [11.15, 0.37, 11.22], [10.84, 13.36, 14.21], [14.21, 5.09, 5.91], [1.61, 9.12, 10.84], [4.8, 6.12, 11.95], [9.04, 5.82, 9.49], [5.39, 11.2, 12.76], [8.68, 13.37, 1.13], [2.6, 8.35, 4.38]]}}, "density": {"method": "The volume that VASP's r²SCAN+rVV10 gave after the learned potential's quench.", "known_error": "It was about 4% under the measured density in 32 chalcogenide glasses and films.", "g_per_cm3": 4.41}, "thermal_conductivity": {"method": "Calculated by the harmonic theory of Allen and Feldman, in r²SCAN+rVV10 without spin, by our plane-wave PAW DFT code. That relaxed the cell's atoms again at its volume, to 0.003 eV/Å, and found its force constants by perturbation theory, at 300 eV and Γ. They were interpolated to 4×4×4 wavevectors, with the long-ranged forces of the Born charges. A mode's diffusivity sums its couplings to the others by the heat flux, and we gave that sum's delta function a Gaussian's standard deviation of 0.34 meV, which is four spacings of the lower half of the modes. The modes have Bose–Einstein statistics, and the structure is frozen at every temperature. Anharmonicity, the long free paths of sound waves, any electrons' heat and a film's interfaces are left out.", "known_error": "It usually reads low, and it failed its check on changes. For about 35 chalcogenide glasses and films at room temperature, it gave a median of about 0.75 of the measured value, and 0.6 to 1.15 for eight in ten. Most bulk selenides read about 0.7, as did Ge₂Sb₂Te₅, the best-measured film, while one laboratory's films and two Te-rich glasses mostly read high. It followed the changes among bulk Ge–Ga–Se glasses, but among like tellurides it did worse than assuming none. Other temperatures are unchecked, and many such glasses soften or crystallise below 600 K.", "at_300_k_w_per_m_k": 0.119, "along_x_y_and_z_at_300_k_w_per_m_k": [0.118, 0.116, 0.124], "by_temperature_w_per_m_k": {"100 K": 0.111, "150 K": 0.116, "200 K": 0.118, "250 K": 0.119, "300 K": 0.119, "400 K": 0.12, "500 K": 0.12, "600 K": 0.12}}, "dielectric_response": {"method": "Perturbation theory in r²SCAN+rVV10 by our DFT code, on one shifted k-point, with the ions' part from the harmonic modes at Γ. One soft mode can dominate that part in a cell.", "known_error": "These weren't checked against measurements, and defect levels in a quenched cell's gap can inflate them. In 99 chalcogenide cells the electronic constant was a median 6% above that of a method in VASP, and the static one 9%. In this cell, the program warned that the k-points may be too few for this response.", "electronic_dielectric_constant": 8.45, "static_dielectric_constant": 14.4, "mean_born_charges_e": {"Ge": 2.42, "Se": -0.74, "Te": 0.73}}, "run_times": ["r²SCAN+rVV10 relaxation, perturbation theory with a field and Allen–Feldman sums in our DFT code (100 atoms): 3,070 s on 16 vCPUs (AMD EPYC)."]}